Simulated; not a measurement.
{"formula": "Y3Fe5O12", "space_group": "Ia-3d", "property": "sound speeds, the Debye temperature, and rough estimates of the thermal conductivity", "method": {"name": "Christoffel's equation for sound, starting from the crystal as relaxed in r²SCAN+D4", "program": "dft", "run_in": "r²SCAN+D4", "by_quantity": ["Debye temperature, longitudinal speed of sound, transverse speed of sound: r²SCAN+D4, from the elastic constants"], "in_general": "The elastic constants, from strained cells in the ground state's own method, give the speeds and the Debye temperature. Cahill's model gives the conductivity of a glass, and Slack's formula a rough one for the crystal, with no scattering calculated and the anharmonicity guessed from Poisson's ratio. In our test on 51 measured crystals, with r²SCAN's elastic constants, Slack's was typically off by a factor of 2.6, either way. The ground state's own program gives the stresses. Our own scripts fit the elastic constants to them, and apply the published formulas."}, "values": {"longitudinal_sound_speed_of_a_polycrystal_in_km/s": 7.17, "shear_sound_speed_of_a_polycrystal_in_km/s": 3.81, "Debye_mean_of_the_sound_speeds_in_km/s": 4.26, "highest_sound_speed_in_any_direction_in_km/s": 7.19, "lowest_sound_speed_in_any_direction_in_km/s": 3.78, "acoustic_impedance_of_a_polycrystal_in_MRayl": 37.5, "Debye_temperature_from_the_elastic_constants_in_K": 558, "least_lattice_thermal_conductivity_at_300_K_by_Cahill's_model_in_W/(m_K)": 1.27, "lattice_thermal_conductivity_at_300_K_by_Slack's_formula_in_W/(m_K)": 2.5}, "structure": {"cell": {"a": 12.324}, "sites": [["Y", "24c", 0.125, 0, 0.25], ["Fe", "16a", 0, 0, 0], ["Fe", "24d", 0.375, 0, 0.25], ["O", "96h", 0.0273, 0.0569, 0.6504]], "relaxed_in": "r²SCAN+D4", "starting_structure": "a measured one from the Crystallography Open Database"}, "notes_on_the_results": {"notes": ["Sound, from the elastic constants by the DFT code's r²SCAN+D4: in a polycrystal 7.17 km/s lengthwise and 3.81 in shear, from a bulk modulus of 168 GPa, a shear modulus of 76.0 GPa and a density of 5.24 g/cm³. Its acoustic impedance is 37.5 MRayl.", "The three waves' speeds in km/s are 7.19, 3.78 and 3.78 along a. Over all directions they range from 3.78 to 7.19.", "Debye temperature: 558 K, from a mean speed of 4.26 km/s, which is over the single crystal's directions and weights the slowest waves most.", "Cahill's model gives 1.27 W/(m K) at 300 K for the conductivity that its lattice would have as a glass, which is roughly the least that it could have.", "Slack's formula gives 2.5 W/(m K) at 300 K, for 80 atoms in the primitive cell and a Grüneisen parameter of 1.79, which is only guessed from Poisson's ratio, 0.30. No scattering of phonons was calculated.", "A scan of these strained cells with the program dftd4 found no sharp step in D4."]}, "run_times": {"this_calculation": ["r²SCAN+D4 relaxation in a fixed cell for the elastic constants, 3 runs (80 atoms, 3×3×3 k-mesh, spin-polarised): from 2.3 min (1 step) to 7.9 min (6 steps) on 16 vCPUs, summing to 16 min.", "dftd4, D4 dispersion coefficients under strain (80 atoms): 2 s on 4 vCPUs (AMD EPYC).", "Together these used 4.3 vCPU-hours."]}}